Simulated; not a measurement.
{"material": "amorphous Zr₃₅La₁₃Te₅₂ oxide", "nominal_atomic_percent": {"La": 4.43, "O": 65.93, "Te": 17.72, "Zr": 11.93}, "how_its_cells_were_made": "The learned potential PET-MAD-S 1.6 cooled 6 melts of about 100 atoms (starting temperature 3100 to 4100 K) at 69 to 91 K/ps, with its pressure corrected to DFT's, to 45% of their starting temperature, and then to 300 K in a few ps. VASP, in r²SCAN+rVV10 without spin, then relaxed each glass's atoms and volume at 0 K. Springs kept the hot anions from pairing. So fast a quench leaves more disorder than a real glass has, and the composition may really crystallise or unmix.", "cell": "Number 3 of 6. One cell's values scatter about the glass's.", "atoms_in_the_cell": {"La": 6, "O": 67, "Te": 17, "Zr": 12}, "structure": {"method": "A learned potential's quench, last relaxed in r²SCAN+rVV10 by our DFT code.", "cubic_cell_side_angstrom": 11.45, "positions_angstrom": {"La": [[3.51, 11.09, 0.07], [9.7, 8.09, 2.91], [2.34, 6.6, 5.46], [7.87, 0.14, 0.79], [6.29, 5.81, 3.26], [9.79, 3.56, 10.8]], "O": [[2.68, 7.8, 3.53], [4.1, 9.37, 1.77], [8.51, 9.55, 4.35], [9.2, 0.69, 6.22], [8.67, 5.86, 3.86], [3.19, 2.79, 8.85], [1.79, 1.15, 10.82], [9.2, 7.25, 6.11], [5.28, 1.63, 11.01], [5.75, 4.2, 9.85], [6.11, 9.8, 6.3], [3.89, 8.28, 6.38], [2.63, 1.57, 4.02], [0.42, 0.23, 5.0], [10.73, 7.99, 0.47], [8.27, 9.99, 7.86], [0.25, 3.69, 7.21], [2.86, 6.27, 10.51], [9.93, 1.92, 8.92], [6.74, 0.09, 8.96], [4.15, 1.03, 1.91], [11.21, 6.23, 4.04], [10.4, 9.6, 6.59], [7.05, 0.46, 4.72], [0.42, 3.28, 4.07], [7.05, 1.83, 2.39], [6.73, 5.36, 7.02], [7.36, 2.16, 7.35], [11.31, 9.51, 3.83], [2.38, 5.38, 7.96], [9.36, 0.64, 3.29], [10.13, 5.66, 1.07], [6.79, 9.89, 2.19], [1.32, 8.97, 5.97], [5.09, 8.9, 8.5], [7.94, 5.18, 11.0], [6.23, 10.16, 11.15], [4.79, 6.93, 1.72], [11.44, 8.55, 8.66], [6.24, 7.82, 4.54], [2.77, 4.11, 5.28], [10.02, 1.33, 0.47], [1.33, 9.93, 0.82], [7.71, 7.45, 1.55], [2.67, 11.08, 6.05], [4.06, 8.56, 10.89], [9.82, 10.23, 1.35], [0.33, 3.22, 1.13], [4.47, 4.27, 2.7], [8.83, 8.99, 10.19], [7.73, 2.38, 11.03], [4.63, 10.85, 4.11], [0.88, 3.66, 9.87], [8.68, 4.22, 8.6], [3.67, 3.95, 0.1], [9.25, 6.61, 9.28], [1.8, 5.25, 2.11], [7.31, 7.65, 8.02], [4.86, 6.29, 8.69], [4.77, 5.87, 5.52], [4.05, 0.09, 9.12], [5.21, 0.7, 6.94], [0.19, 6.29, 6.62], [6.39, 3.81, 4.74], [2.46, 9.77, 8.46], [6.76, 7.5, 10.56], [9.74, 3.11, 2.56]], "Te": [[0.51, 5.24, 8.23], [5.41, 4.23, 6.25], [9.87, 5.69, 5.38], [9.19, 2.77, 7.44], [1.48, 1.98, 9.2], [10.97, 1.69, 2.04], [1.61, 2.65, 5.37], [11.08, 9.8, 11.44], [5.34, 1.44, 8.83], [0.72, 9.96, 7.62], [3.52, 7.73, 9.28], [6.16, 3.27, 0.07], [1.65, 10.29, 4.51], [3.02, 7.8, 1.69], [2.93, 3.71, 1.83], [4.52, 1.23, 3.71], [8.08, 1.94, 3.94]], "Zr": [[6.95, 9.37, 9.39], [5.74, 7.61, 6.58], [7.34, 0.08, 6.88], [5.98, 8.48, 0.85], [9.42, 8.3, 7.94], [6.46, 9.8, 4.15], [8.89, 7.06, 11.27], [10.01, 10.76, 4.97], [7.24, 5.77, 9.1], [4.09, 10.35, 7.19], [3.64, 4.71, 9.63], [11.21, 4.77, 2.43]]}}, "density": {"method": "The volume that VASP's r²SCAN+rVV10 gave after the learned potential's quench.", "known_error": "It was 4% from the measured density (root mean square) in 45 oxide glasses and dense films.", "g_per_cm3": 5.72}, "thermal_conductivity": {"method": "Calculated by the harmonic theory of Allen and Feldman, in r²SCAN+rVV10 without spin, by our plane-wave PAW DFT code. That relaxed the cell's atoms again at its volume, to 0.003 eV/Å, and found its force constants by perturbation theory, at 500 eV and Γ. They were interpolated to 4×4×4 wavevectors, with the long-ranged forces of the Born charges. A mode's diffusivity sums its couplings to the others by the heat flux, and we gave that sum's delta function a Gaussian's standard deviation of 0.95 meV, which is four spacings of the lower half of the modes. The modes have Bose–Einstein statistics, and the structure is frozen at every temperature. Anharmonicity, the long free paths of sound waves, any electrons' heat and a film's interfaces are left out.", "known_error": "It usually reads low, and it failed its check on films. For about 55 bulk oxide glasses at room temperature, it gave a median 0.8 of the measured value, and 0.65 to 1.1 for eight in ten. About a quarter of those were measured as diffusivities, which we multiplied by our own heat capacities. For 19 oxide and nitride films the median was 0.8 too, but that range was 0.5 to 1.6, and it predicted the changes between one laboratory's films no better than assuming none. In–Zn and In–Ga–Zn oxides read 0.45 to 0.75, and no oxide of Hf or Zr could be checked. Other temperatures are nearly unchecked, and the cold values can be much lower still, as Si₃N₄'s was at 100 K.", "cautions": ["Some of these results are doubtful; see the notes after them."], "at_300_k_w_per_m_k": 0.643, "along_x_y_and_z_at_300_k_w_per_m_k": [0.654, 0.624, 0.651], "by_temperature_w_per_m_k": {"100 K": 0.345, "150 K": 0.46, "200 K": 0.543, "250 K": 0.601, "300 K": 0.643, "400 K": 0.695, "500 K": 0.724, "600 K": 0.741}, "notes_on_the_results": {"cautions": ["In this cell, some interpolated modes away from Γ are imaginary, and are left out."]}}, "dielectric_response": {"method": "Perturbation theory in r²SCAN+rVV10 by our DFT code, on a shifted 2×2×2 mesh, with the ions' part from the harmonic modes at Γ. One soft mode can dominate that part in a cell.", "known_error": "These weren't themselves checked against measurements. In 356 oxide cells both constants were a median 2% above those of a method in VASP, whose static constant erred by about 25% against measured oxides. That one was 1.6 to 1.8 times too high for five of nine films with much La or Zr, and only 0.4 to 0.6 of the four highest measured constants, those of Nb₂O₅, SrTa₂O₆, LaLuO₃ and a bismuth borate.", "electronic_dielectric_constant": 4.49, "static_dielectric_constant": 19.5, "mean_born_charges_e": {"La": 4.45, "O": -2.33, "Te": 4.03, "Zr": 5.1}}, "run_times": ["r²SCAN+rVV10 relaxation, perturbation theory with a field and Allen–Feldman sums in our DFT code (102 atoms): 772 s on 16 vCPUs (AMD EPYC)."]}